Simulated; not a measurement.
{"formula": "AgCoCrF6", "space_group": "P-31c", "property": "electronic permittivity and Born charges", "method": {"name": "HSE06 perturbation theory, with the ions held, on the structure from r²SCAN+U (U = 2.3 eV on Co and 1 eV on Cr), in its magnetic order", "program": "dft", "known_error": "In our tests of HSE06 on 15 magnetic insulators, beside four in which it gave no value or didn't finish, the electronic permittivity was typically 6% from the measured one, and no crystal's mean error was much over 10%, except in two compounds of Eu, whose values were 20 and 51% too high."}, "notes": ["The indices and the reflectance, at normal incidence, hold well below the gap and above the vibrations, and the polarisability is by Clausius and Mossotti's relation. A single permittivity is a mean over directions, and the single index and the reflectance follow from the mean electronic permittivity. The principal indices are listed lowest first, and the birefringence is their spread.", "Tensors have x along a and y in the plane of a and b, and a Born tensor is that of the atom at its site's listed position, with a row for each direction of the field.", "The structure's stability wasn't tested in HSE06.", "The remaining notes are on the crystal's structure and ground state.", "In our tests on five chlorides and bromides, the gap in r²SCAN with a U was up to 1.5 eV too narrow. We have tested no fluoride, whose gap may be several eV too narrow.", "r²SCAN+U can choose the wrong magnetic order, or give one to a crystal that really has none."], "caution": "The crystal's structure or ground state is in some doubt; see the notes after the results.", "structure": {"cell": {"a": 5.287, "c": 10.243}, "sites": [["Ag", "2b", 0, 0, 0], ["Co", "2c", "1/3", "2/3", 0.25], ["Cr", "2d", "2/3", "1/3", 0.25], ["F", "12i", 0.0185, 0.373, 0.6481]], "relaxed_in": "r²SCAN+U (U = 2.3 eV on Co and 1 eV on Cr)", "starting_structure": "a calculated one from the Alexandria database"}, "values": {"electronic_permittivity": 2.39, "refractive_index": 1.55, "principal_refractive_indices": [1.51, 1.565, 1.565], "birefringence": 0.055, "reflectance_below_the_gap": 0.046, "electronic_polarisability_Å3_per_formula_unit": 9.38, "electronic_permittivity_tensor": [[2.45, 0, 0], [0, 2.45, 0], [0, 0, 2.28]], "born_charges_e": [{"site": "Ag", "mean": 1.4, "tensor": [[1.31, -0.02, 0], [0.02, 1.31, 0], [0, 0, 1.58]]}, {"site": "Co", "mean": 2.16, "tensor": [[2.41, 0, 0], [0, 2.41, 0], [0, 0, 1.66]]}, {"site": "Cr", "mean": 3.08, "tensor": [[3.35, 0, 0], [0, 3.35, 0], [0, 0, 2.52]]}, {"site": "F", "mean": -1.11, "tensor": [[-1.19, -0.29, 0.04], [-0.33, -1.17, -0.42], [0.03, -0.42, -0.96]]}]}, "ground_state": {"method": "r²SCAN+U", "program": "dft", "energy_above_hull_meV_per_atom": 29, "magnetic_order": "ferromagnetic", "kind_of_order_is_decided_in_this_method": false}, "notes_on_the_results": {"notes": ["The remaining notes are on the crystal's structure and ground state.", "The magnetic order is undecided, since the lowest states are too close to rank with confidence.", "The gap depends on the order: in r²SCAN+U and on the same k-points, another state, with opposed spins and no net moment, has a gap that is 0.14 eV wider."]}, "run_times": {"this_property": ["HSE06 single point (18 atoms, 12 k-points, spin-polarised): 1.8 min on 16 vCPUs (Intel Xeon).", "HSE06 DFPT permittivity and Born charges with their ground state (18 atoms, 12 k-points, further k-points of its own for the field's response, spin-polarised): 5.0 min on 16 vCPUs (Intel Xeon).", "Together these used 1.8 vCPU-hours."]}}